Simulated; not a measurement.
{"formula": "Pd4SnGe3", "space_group": "Pm", "property": "optical response and colour of a metal", "method": {"name": "r²SCAN", "program": "dft", "known_error": "In our tests on 21 metals, its reflectance near 633 nm missed the measured one by 4 percentage points in the median, but by 19 to 28 in copper, TiN and AuAl₂, and in an earlier test by 38 in VN."}, "notes": ["The spectrum is that of independent particles, without local fields or spin–orbit coupling. The free electrons' damping isn't calculated, but taken as 0.1 eV. The transitions between bands are smeared by 0.1 eV, and their lifetimes, which would smooth peaks and dips, are left out.", "A reflectance is a flat surface's at normal incidence, and the colour is that of its mirror reflection in daylight. They and ε are means over polarisations. The film is free-standing and has that mean ε, and the sunlight is AM1.5G. The sphere is far smaller than the wavelength, and a value for a range is a mean over photon energy.", "The lowest plasmon is taken as the first energy at which ε₁ rises through zero with an ε₂ under 2, or under 5 if that zero is sharp. The strongest peak of energy loss can lie far higher. Over 8 eV ε₁ often grazes zero, so the plasmon can be many eV wide, and another zero could have counted. Its energy hasn't been tested against measurement."], "values": {"unscreened_plasma_energy_of_free_electrons_eV": 4.99, "least_unscreened_plasma_energy_over_polarisations_eV": 4.38, "polarisation_of_plasmon_and_onset": "in the direction in which the crystal conducts best", "lowest_plasmon_eV": 16.83, "interband_onset_eV": null, "reflectance_percent": {"450 nm": 56, "550 nm": 58, "633 nm": 57, "650 nm": 57}, "permittivity_at_633_nm": {"ε1": -0.07, "ε2": 25}, "interband_ε2": {"0.5 eV": 51, "0.75 eV": 35, "1 eV": 29, "1.25 eV": 26, "1.5 eV": 24, "2 eV": 24, "3 eV": 13, "5 eV": 8.7}, "plasmonic_quality_−ε1/ε2_at_633_nm": 0.0, "colour_CIELAB": {"L*": 80, "a*": -1, "b*": 1, "C*": 2}, "sunlight_absorbed_by_an_opaque_piece_percent": 40, "daylight_through_a_10_nm_film_percent": 20, "width_of_hyperbolic_range_eV": 0.0, "absorption_of_a_small_sphere_in_water_um2_per_um3": {"400 to 700 nm": 14, "700 to 1350 nm": 5.3}, "mean_interband_ε2_from_800_to_2500_nm": 32}, "structure": {"cell": {"a": 5.906, "b": 3.623, "c": 6.36, "beta": 90.21}, "sites": [["Pd", "1a", 0, 0, 0], ["Pd", "1a", 0.4888, 0, 0.894], ["Pd", "1b", 0.014, 0.5, 0.3645], ["Pd", "1b", 0.4867, 0.5, 0.4952], ["Sn", "1a", 0.812, 0, 0.6066], ["Ge", "1a", 0.3138, 0, 0.2674], ["Ge", "1b", 0.1913, 0.5, 0.775], ["Ge", "1b", 0.6901, 0.5, 0.1114]], "relaxed_in": "r²SCAN", "starting_structure": "a calculated one from the Open Quantum Materials Database"}, "ground_state": {"method": "r²SCAN", "program": "dft", "energy_above_hull_meV_per_atom": 16, "magnetic_order": "none"}, "notes_on_the_results": {"notes": ["The free electrons' plasma energy is 4.99 eV (5.3 nearly perpendicular to the bc plane, 5.3 along b and 4.4 at 3° from c). The plasmon is given for light polarised in the direction in which the crystal conducts best. That polarisation's ε₁ first rises through zero at 1.38 eV, but with an ε₂ of 24 that is too damped to count as a plasmon. The lowest zero that is sharp, or has little loss, is the plasmon at 16.83 eV.", "For light polarised in the direction in which the crystal conducts best, the ε₂ of the transitions between bands is already over 1 at 0.3 eV, the lowest energy that is looked at, so no onset is given. A clear window, in which it stays under 1 just above the plasmon, is looked for only where the plasmon lies under 5 eV.", "At 633 nm, by axis, ε is −4.8 + 26i along b, 1.7 + 24i nearly perpendicular to the ab plane and 2.9 + 24i at 6° from a. Depending on the polarisation, the reflectance runs from 53 to 61%, a contrast of 8 points.", "The absorption of a small sphere of it in water has no strong, clear peak between 0.5 and 5 eV, but rises to 60 μm² per μm³ by 5 eV. The sphere's plasmon needs ε₁ near −3.5 and a small ε₂.", "From 1.14 eV to 2.48 eV, ε₁ is negative for one polarisation and positive for another, and that is the widest of several such stretches. But to count as hyperbolic it has to be larger in size than ε₂ in both, and no such range is 0.05 eV wide. Within that stretch it comes nearest at 1.52 eV, where ε is −6.2 + 28i along b and 5.4 + 24i at 19° from c."]}, "run_times": {"this_property": ["r²SCAN single point with independent-particle optics (8 atoms, 450 k-points, 225-point k-mesh for the optics, 127 bands, k·p interpolation between the k-points): 2.2 min on 4 vCPUs (AMD EPYC)."]}}